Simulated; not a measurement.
{"material": "amorphous Ta₅₅Ge₂₅Si₁₄Nb₆ oxide", "family": "optical oxide films and glasses", "design": {"base": "Ta", "second": "Ge", "second_percent": 25, "third": "Si", "third_percent": 14, "fourth": "Nb", "fourth_percent": 6}, "nominal_atomic_percent": {"Ge": 7.56, "Nb": 1.82, "O": 69.74, "Si": 4.24, "Ta": 16.64}, "method": "One cell of this glass, which learned potentials quenched from the melt and DFT then relaxed. One cell's values scatter about the glass's. Springs kept the hot anions from pairing. So fast a quench leaves more disorder than a real glass has, and the composition may really crystallise or unmix. VASP then calculated the cells in r²SCAN+rVV10 at one k-point, without spin. A cell counts as relaxed if no force is over 0.15 eV/Å. A learned potential proposes how the ions follow a strain or a field, and directions in which it slides are pinned. That can leave one cell's modulus a fifth too high. The moduli are Voigt's averages, an upper bound. Neighbours are counted within 1.32 times the cation's usual distance to its three nearest anions, and their means are over the cations. The mean bond length averages each kind of bond's median. The formation energy is from the elements' crystals and molecules, whose runs had their own cutoff and k-meshes, with no correction. The electrons' responses are plain r²SCAN's. The spectrum is of independent electrons on a finer mesh, with the empty bands raised by HSE06's shift. Tauc's line is fitted where α is 30,000 to 200,000 per cm, and no gap is given where it ends well below the cells' lowest transitions. The index is at 633 nm, from ε∞ in a finite field, with that spectrum's dispersion.", "check_against_measurements": {"summary": "Against measurements on dense films and bulk glasses of oxides and oxynitrides, this method's mean error, and its root-mean-square error in a change, were: density 1% low and 5% (45 cases); Young's modulus 18% low and 21% (29 cases); index 1% high and 3% (34 cases); dielectric constant κ 3% low and 37% (76 cases); Tauc gap 13% low and 23% (31 cases, and 1 with no value). Over amorphous materials of all sorts, they were 1% high and 2% for 50 bond lengths, and 1% high and 13% for 53 coordination numbers. No formation energy or thermal conductivity was compared.", "properties": {"density": {"bar": "met", "least_change_taken_as_resolved": "12%"}, "Young's modulus": {"bar": "missed, with an error in a change of 21% (23% among films), against a bar of 11% and 64% for predicting no change", "least_change_taken_as_resolved": "26%"}, "refractive index": {"bar": "missed, with an error in a change of 4.1% among films, against a bar of 3.5% and 19% for predicting no change", "least_change_taken_as_resolved": "7%"}, "dielectric constant κ": {"bar": "missed, with an error in a change of 37% (45% among films), against a bar of 15% and 90% for predicting no change", "least_change_taken_as_resolved": "57%"}, "Tauc gap": {"bar": "missed, with an error in a change of 23%, against a bar of 9% and 39% for predicting no change", "least_change_taken_as_resolved": "26%"}, "mean bond length": {"bar": "missed, with an error in a change of 2.7% among films, against a bar of 2% and 22% for predicting no change", "least_change_taken_as_resolved": "4%"}, "mean coordination number": {"bar": "missed, with an error in a change of 13% (15% among films), against a bar of 10% and 69% for predicting no change", "least_change_taken_as_resolved": "17%"}}}, "atoms_in_the_cell": {"Ge": 7, "Nb": 2, "O": 67, "Si": 4, "Ta": 16}, "density_g_per_cm3": 5.881, "youngs_modulus_gpa": 74.849, "mean_coordination": 4.931, "mean_bond_length_angstrom": 1.864, "formation_energy_ev_per_atom": -2.705, "bulk_modulus_gpa": 56.333, "shear_modulus_gpa": 29.271, "failures": [], "structure_from_the_learned_potential": {"cubic_cell_side_angstrom": 11.064, "positions_angstrom": {"Ge": [[6.796, 5.305, 2.147], [2.147, 9.893, 6.237], [3.96, 0.104, 2.463], [5.135, 10.337, 5.417], [0.771, 1.466, 5.723], [9.091, 10.863, 5.904], [2.26, 7.859, 3.761]], "Nb": [[9.641, 9.89, 2.719], [7.436, 8.117, 6.681]], "O": [[2.307, 8.785, 2.32], [0.728, 2.304, 4.216], [9.897, 5.644, 3.597], [2.811, 2.285, 9.574], [5.478, 2.349, 10.037], [0.195, 5.289, 5.994], [3.283, 4.866, 10.082], [3.358, 6.906, 8.521], [8.524, 6.884, 5.693], [10.551, 6.538, 1.204], [9.426, 9.003, 0.97], [9.87, 10.361, 9.65], [3.209, 4.436, 4.409], [2.534, 3.059, 2.276], [5.21, 4.48, 1.963], [4.738, 10.068, 3.668], [6.289, 8.864, 5.211], [8.33, 1.227, 6.474], [10.789, 0.054, 5.872], [2.422, 4.466, 7.174], [7.097, 3.508, 7.251], [1.115, 9.415, 7.539], [2.337, 0.471, 2.91], [2.265, 0.575, 5.95], [10.861, 8.024, 9.666], [4.788, 1.621, 2.785], [2.647, 9.492, 9.645], [6.406, 6.248, 3.604], [1.043, 5.789, 8.965], [1.266, 6.49, 3.319], [8.016, 8.364, 10.24], [2.367, 7.16, 10.99], [3.888, 7.427, 4.207], [1.083, 1.738, 0.454], [8.442, 3.778, 5.148], [5.761, 4.992, 9.064], [8.653, 10.236, 4.327], [8.701, 0.257, 1.481], [3.894, 9.647, 6.404], [7.996, 4.103, 2.357], [8.594, 9.521, 6.99], [0.412, 3.288, 9.387], [5.379, 3.347, 4.88], [10.988, 11.059, 2.782], [5.888, 8.478, 7.72], [7.728, 0.823, 9.848], [3.929, 10.447, 0.903], [0.931, 9.769, 0.307], [7.016, 2.124, 0.952], [9.492, 4.682, 7.545], [6.532, 10.017, 0.207], [5.332, 7.525, 10.214], [7.889, 3.411, 9.919], [8.959, 5.807, 9.853], [0.918, 0.654, 9.127], [7.063, 8.672, 2.455], [7.638, 1.752, 3.878], [4.913, 5.93, 6.591], [10.352, 8.21, 3.256], [1.532, 8.849, 4.989], [4.503, 3.052, 7.409], [7.315, 6.55, 7.892], [0.421, 2.652, 6.907], [10.215, 2.458, 2.142], [5.836, 0.77, 5.799], [7.324, 6.434, 0.928], [4.829, 7.848, 1.691]], "Si": [[2.431, 6.213, 9.688], [1.235, 2.012, 9.93], [7.029, 2.137, 10.418], [10.813, 6.715, 2.79]], "Ta": [[7.048, 2.428, 5.686], [2.62, 9.024, 0.442], [0.74, 9.85, 9.354], [8.37, 2.235, 2.265], [0.519, 4.373, 7.753], [8.429, 10.366, 10.803], [6.414, 8.203, 0.568], [9.617, 7.297, 10.765], [4.221, 3.436, 9.226], [1.006, 1.744, 2.377], [5.592, 7.949, 3.443], [9.504, 5.274, 5.393], [4.17, 3.397, 3.09], [7.864, 4.75, 8.606], [4.002, 4.411, 6.126], [5.232, 6.823, 8.47]]}}, "structure_relaxed_by_dft": {"cubic_cell_side_angstrom": 11.047, "positions_angstrom": {"Ge": [[6.823, 5.289, 2.135], [2.143, 9.857, 6.235], [3.954, 0.085, 2.48], [5.126, 10.307, 5.437], [0.806, 1.473, 5.71], [9.095, 10.859, 5.893], [2.275, 7.823, 3.754]], "Nb": [[9.611, 9.873, 2.701], [7.45, 8.125, 6.71]], "O": [[2.351, 8.781, 2.331], [0.757, 2.322, 4.206], [9.855, 5.681, 3.602], [2.76, 2.298, 9.502], [5.412, 2.353, 10.035], [0.218, 5.281, 5.974], [3.267, 4.863, 10.076], [3.332, 6.914, 8.509], [8.518, 6.9, 5.713], [10.539, 6.525, 1.194], [9.357, 8.974, 0.955], [9.829, 10.357, 9.599], [3.197, 4.408, 4.392], [2.556, 3.026, 2.24], [5.24, 4.474, 1.936], [4.722, 10.021, 3.688], [6.294, 8.84, 5.233], [8.347, 1.25, 6.468], [10.797, 0.062, 5.832], [2.448, 4.46, 7.216], [7.114, 3.513, 7.236], [1.09, 9.393, 7.528], [2.321, 0.446, 2.911], [2.293, 0.558, 5.93], [10.829, 8.017, 9.648], [4.789, 1.596, 2.837], [2.639, 9.498, 9.628], [6.453, 6.224, 3.605], [1.019, 5.787, 8.969], [1.281, 6.46, 3.282], [7.988, 8.356, 10.186], [2.345, 7.158, 10.985], [3.9, 7.37, 4.215], [1.073, 1.725, 0.434], [8.425, 3.781, 5.123], [5.739, 4.978, 9.04], [8.634, 10.218, 4.322], [8.695, 0.262, 1.442], [3.891, 9.594, 6.422], [8.029, 4.089, 2.332], [8.608, 9.536, 7.008], [0.343, 3.292, 9.379], [5.387, 3.353, 4.854], [10.949, 0.008, 2.778], [5.899, 8.492, 7.742], [7.648, 0.823, 9.813], [3.941, 10.433, 0.902], [0.913, 9.757, 0.315], [6.972, 2.11, 0.97], [9.481, 4.694, 7.523], [6.498, 9.998, 0.184], [5.303, 7.49, 10.221], [7.837, 3.409, 9.928], [8.954, 5.785, 9.823], [0.873, 0.657, 9.09], [7.057, 8.675, 2.458], [7.642, 1.74, 3.877], [4.909, 5.939, 6.584], [10.385, 8.224, 3.223], [1.538, 8.787, 5.001], [4.54, 3.042, 7.363], [7.277, 6.533, 7.892], [0.457, 2.653, 6.903], [10.212, 2.456, 2.136], [5.843, 0.758, 5.808], [7.353, 6.434, 0.916], [4.836, 7.82, 1.716]], "Si": [[2.417, 6.206, 9.684], [1.191, 2.018, 9.892], [6.964, 2.135, 10.415], [10.804, 6.708, 2.78]], "Ta": [[7.043, 2.423, 5.669], [2.616, 9.022, 0.441], [0.713, 9.835, 9.345], [8.368, 2.211, 2.251], [0.496, 4.381, 7.745], [8.388, 10.355, 10.753], [6.406, 8.188, 0.581], [9.585, 7.276, 10.751], [4.183, 3.442, 9.175], [1.014, 1.741, 2.362], [5.607, 7.917, 3.47], [9.486, 5.276, 5.403], [4.187, 3.391, 3.074], [7.827, 4.738, 8.596], [3.998, 4.414, 6.107], [5.209, 6.828, 8.458]]}}, "run_times": ["melt and quench on the learned potential PET-MAD-S 1.6 (with VASP's single points, to correct its pressure), 6 runs (96 to 99 atoms): 5,624 to 8,485 s each on 4 vCPUs (AMD EPYC).", "r²SCAN+rVV10 relaxation in VASP, 6 runs (96 to 99 atoms): 515 to 1,199 s each on 16 vCPUs (AMD EPYC, Intel Xeon).", "r²SCAN response to a field in VASP, 4 runs (96 to 99 atoms): 1,804 to 4,428 s each on 16 vCPUs (AMD EPYC).", "r²SCAN response to a field in VASP (again, by damped steps, as the Born charges had missed their sum rule) (99 atoms): 5,505 s on 16 vCPUs (AMD EPYC).", "r²SCAN+rVV10 force constants in VASP, 4 runs (96 to 99 atoms): 980 to 1,728 s each on 16 vCPUs (AMD EPYC).", "r²SCAN+rVV10 elastic constants in VASP, 6 runs (96 to 99 atoms): 1,131 to 2,653 s each on 16 vCPUs (AMD EPYC, Intel Xeon).", "HSE06 levels in VASP, 4 runs (96 to 99 atoms): 192 to 379 s each on 16 vCPUs (AMD EPYC, Intel Xeon).", "r²SCAN optical spectrum in VASP, 4 runs (96 to 99 atoms): 574 to 1,180 s each on 16 vCPUs (AMD EPYC)."]}